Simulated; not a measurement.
{"formula": "TbPtSn", "space_group": "Pnma", "property": "plasma frequency and Fermi velocity", "method": {"name": "r²SCAN", "program": "Our DFT code and BoltzTraP2 26.3.1", "known_error": "In our tests on 28 metals, its plasma frequencies missed the measured ones by 13% in the median and were mostly too high, most of all in the magnets Fe and FeSn, at 1.7 and 2.6 times the measured."}, "notes": ["BoltzTraP2 interpolated the bands from 2358 irreducible k-points. The sums over the Fermi surface are at 300 K, without spin–orbit coupling. The plasma frequency is Drude's, unscreened. All electrons are taken to have one mean free path λ, which isn't calculated. Correlations that make electrons heavier are left out.", "The remaining notes are on the crystal's structure and ground state.", "A real form can lie above another if it is made at high pressure or temperature. DFT can also misrank two forms, as r²SCAN puts rutile above anatase, and hcp Co above bcc.", "Tb is calculated as trivalent, with its 4f electrons held in the core, so their moment and levels are left out. Its PAW file is pslibrary's, regenerated with an added f projector that was set by agreement with VASP.", "The ground state's values with spin–orbit coupling are our DFT code's without it, plus the changes that VASP finds in r²SCAN, since our DFT code can't add it with our PAW files that hold 4f electrons in the core."], "values": {"plasma_frequency_eV": 3.75, "rms_fermi_velocity_1e5_m_per_s": 5.13, "resistivity_times_mean_free_path_1e-16_ohm_m2": 19.2, "lowest_plasma_frequency_eV": 3.06, "highest_plasma_frequency_eV": 4.68, "resistivity_times_mean_free_path_along_best_axis_1e-16_ohm_m2": 12.0, "resistivity_times_mean_free_path_along_worst_axis_1e-16_ohm_m2": 27.8}, "structure": {"cell": {"a": 7.228, "b": 4.545, "c": 7.994}, "sites": [["Tb", "4c", 0.0111, 0.25, 0.1957], ["Pt", "4c", 0.2837, 0.25, 0.9097], ["Sn", "4c", 0.1773, 0.25, 0.5846]], "relaxed_in": "r²SCAN", "starting_structure": "a calculated one from the Materials Project"}, "ground_state": {"method": "r²SCAN", "program": "our DFT code", "energy_above_hull_meV_per_atom": 21, "magnetic_order_without_4f_moments": "none"}, "notes_on_the_results": {"notes": ["The plasma frequency is 4.68 eV along b, 3.31 along c and 3.06 along a, with a root mean square of 3.75. On their own k-mesh, these sums have 0.45 states per eV and atom at the Fermi level.", "The resistivity times λ is 12.0 × 10⁻¹⁶ Ω m² along b, 27.2 along c and 27.8 along a, with a harmonic mean of 19.2.", "The remaining notes are on the crystal's structure and ground state.", "The crystal lies 21 meV per atom above another structure of this formula, one from the Materials Project in space group P-62m."]}, "run_times": {"this_property": ["Our DFT code, r²SCAN single point with band energies, 10 runs (12 atoms, 168 k-points): from 15 s (bands at 60 k-points) to 49 s (bands at 1,179 k-points) on 16 vCPUs (AMD EPYC), summing to 4.6 min.", "BoltzTraP2, band interpolation and Boltzmann transport, 5 runs (12 atoms, 6 bands): from 4 s (60 irreducible k-points) to 46 s (2,358 irreducible k-points) on 4 vCPUs (AMD EPYC), summing to 72 s.", "Together these used 78 vCPU-minutes."]}}